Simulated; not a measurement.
{"formula": "Sr2Pt4Ga3Sb", "space_group": "P-4m2", "property": "orbital make-up of the electronic states", "method": {"name": "r²SCAN, with Löwdin's projections of the states", "program": "our DFT code", "known_error": "In our tests on 61 crystals, our DFT code and VASP agreed within 0.05 eV on a centre and 1 point on a share nine times in ten, but another choice of orbitals often changes a share by 10 to 60% of itself, and typically moves a centre by 0.1 eV, or by 0.3 for an early metal's d and 0.7 for a metal's p."}, "notes": ["Our DFT code projects the states on free atoms' orbitals, made orthogonal by Löwdin's method, and our own script averages over energy, so counts and shares are approximate.", "A shell's centre is the mean energy of the middle 80% of its filled states, over all its element's atoms, and its marks are the means around their 10% and 90% points. Its count includes its share of the bonds, so a formally empty shell has one too.", "Energies are from the Fermi level, and states are counted down to −12 eV, or −17 for Ga 4s, Ga 4p, Sb 5s and Sb 5p. A shell may have gaps between its marks, so its centre is a mean and needn't be a level. Weight in a distant band can pull a mark far out, and the centre too.", "Densities of states are of both spins, and are converged to about 5%, except beside narrow peaks and in dips. Those at the Fermi level are averaged over about 0.1 eV, so beside a steep edge they take in its tail.", "The rest of the states lies in shells that aren't named, such as most elements' outer s, or in no orbital, as between the atoms. Most metals' empty p shells aren't projected on, so their neighbours' counts and shares take in part of that weight.", "The empty d shell of Sr is projected on for the shares, and not for the counts.", "The d shell of Sr is wide enough to take in part of the neighbours' states, so its weight at the Fermi level can be too high.", "These states are calculated without spin–orbit coupling, which would split Pt 5d and Sb 5p."], "values": {"filled_shells": {"Pt 5d": {"electrons_per_atom": 9.1, "centre_eV": -3.49, "lower_mark_eV": -5.2, "upper_mark_eV": -2.0}, "Ga 4s": {"electrons_per_atom": 1.4, "centre_eV": -6.71, "lower_mark_eV": -8.6, "upper_mark_eV": -1.5}, "Ga 4p": {"electrons_per_atom": 2.3, "centre_eV": -3.35, "lower_mark_eV": -6.4, "upper_mark_eV": -0.6}, "Sb 5s": {"electrons_per_atom": 1.6, "centre_eV": -10.13, "lower_mark_eV": -11.6, "upper_mark_eV": -3.3}, "Sb 5p": {"electrons_per_atom": 3.5, "centre_eV": -3.95, "lower_mark_eV": -7.1, "upper_mark_eV": -0.6}}, "states_at_the_fermi_level_per_eV_per_atom": 0.36, "mean_states_per_eV_per_atom_in_ranges_from_the_fermi_level": {"−1.5 to 0 eV": 0.41, "−0.3 to 0 eV": 0.39, "0 to 0.3 eV": 0.35, "0 to 1.5 eV": 0.4}, "shares_at_the_fermi_level_percent": {"Pt 5d": 29, "Ga 4p": 28, "Sr 4d": 15, "Sb 5p": 10, "Ga 4s": 7, "Sb 5s": 1, "the rest": 11}, "states_at_the_fermi_level_per_eV_per_atom_of_its_element": {"Sr 4d": 0.27, "Pt 5d": 0.26, "Ga 4s": 0.083, "Ga 4p": 0.33, "Sb 5s": 0.034, "Sb 5p": 0.34}}, "structure": {"cell": {"a": 4.512, "c": 10.126}, "sites": [["Sr", "2g", 0, 0.5, 0.2406], ["Pt", "1a", 0, 0, 0], ["Pt", "1b", 0.5, 0.5, 0], ["Pt", "2g", 0, 0.5, 0.6341], ["Ga", "1c", 0.5, 0.5, 0.5], ["Ga", "2g", 0, 0.5, 0.8823], ["Sb", "1d", 0, 0, 0.5]], "relaxed_in": "r²SCAN", "starting_structure": "a calculated one from the Alexandria database"}, "ground_state": {"method": "r²SCAN", "program": "our DFT code", "energy_above_hull_meV_per_atom": 34, "magnetic_order": "none"}, "notes_on_the_results": {"notes": ["Within 1.5 eV of the Fermi level the density of states, per eV and atom and averaged over about 0.1 eV, is highest (0.53) at −0.35 eV. Within 1.5 eV of the Fermi level it is lowest (0.27) at −1.45 eV."]}, "run_times": {"this_property": ["Our DFT code, r²SCAN single point with density of states, 2 runs (10 atoms, 256 k-points, 1,575-point k-mesh for the density of states): 38 s each on 16 vCPUs (AMD EPYC).", "Of these, the runs added for the analysis of the shells (methods run: r²SCAN) used 10 vCPU-minutes.", "Of these, the runs added for the analysis of the Fermi level (methods run: r²SCAN) used 10 vCPU-minutes.", "A calculation may also rest on runs that weren't added for it."]}}